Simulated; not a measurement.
{"formula": "Ce3Ga3Ge2O10S3", "space_group": "P-62c", "property": "relaxed structure and ground state", "method": {"name": "optB86b-vdW", "program": "VASP 6.6.1", "in_general": "The crystal is relaxed with density functional theory in VASP, a plane-wave PAW code, using optB86b-vdW, a nonlocal van der Waals functional, with spin. DFT starts from a learned potential's guess (PET-MAD or PET-OMat) where that lies near the starting structure, and from the starting structure too where the guess goes far. A few collinear magnetic orders are tried wherever a moment survives, and the relaxation keeps the starting symmetry unless such an order lowers it. All this is at 0 K, for perfectly ordered crystals, without zero-point energy, spin–orbit coupling or a Hubbard U. VASP gives the energies, forces and stresses, and our own optimiser moves the atoms and the cell, with the stress corrected for the finite cutoff.", "caveats": ["A partly filled f shell can have several states, which VASP didn't search, so this one may not be the lowest. We haven't tested this functional against measurements on such crystals.", "The ground state's runs didn't search the filling of the open d or f shell, so a state of lower energy, perhaps with a gap, may have been missed.", "The starting structure is from Yan et al., Dalton Transactions, 2025, doi:10.1039/d5dt01100k."]}, "notes": ["Ce's 4f electrons are in the valence. Functionals often place such levels poorly, and we haven't tested optB86b-vdW on them.", "A partly filled f shell can have several states, which VASP didn't search, so this one may not be the lowest. We haven't tested this functional against measurements on such crystals."], "caution": "Some of these results are doubtful; see the notes after them.", "values": {"volume_Å3_per_atom": 15.58, "density_g_per_cm3": 5.23, "formation_energy_eV_per_atom": -2.201, "band_gap_eV": 0.0, "magnetic_order": "ferromagnetic", "net_spin_moment_μB_per_formula_unit": 3.0, "largest_atomic_spin_moment_μB": 0.92}, "structure": {"cell": {"a": 10.119, "c": 7.378}, "sites": [["Ce", "6h", 0.0282, 0.3826, 0.25], ["Ga", "6g", 0.8085, 0, 0], ["Ge", "4f", "1/3", "2/3", 0.0065], ["O", "2c", "1/3", "2/3", 0.25], ["O", "6g", 0.1785, 0, 0], ["O", "12i", 0.1588, 0.5023, 0.5377], ["S", "6h", 0.0185, 0.6881, 0.25]], "relaxed_in": "optB86b-vdW", "starting_structure": "a measured one, from a paper's table", "before_relaxation": {"space_group": "P-62c", "cell": {"a": 10.099, "c": 7.474}, "sites": [["Ce", "6h", 0.0232, 0.3805, 0.25], ["Ga", "6g", 0.8097, 0, 0], ["Ge", "4f", "1/3", "2/3", 0.0131], ["O", "2c", "1/3", "2/3", 0.25], ["O", "6g", 0.177, 0, 0], ["O", "12i", 0.1599, 0.5038, 0.5337], ["S", "6h", 0.014, 0.6902, 0.25]]}}, "notes_on_the_results": {"notes": ["Relaxed Ce₃Ga₃Ge₂O₁₀S₃: space group P-62c, 42 atoms in the primitive cell, 15.58 Å³ per atom, 5.23 g/cm³", "Neighbours: Ce has 7 O at 2.33 to 2.99 Å and 2 S at 3.14 and 3.17 Å [1 more S at 3.86 Å]. Ga has 2 O at 1.88 Å (113° apart) and 2 S at 2.27 Å [GaO₂S₂ tetrahedron, angles 105 to 113°]. Ge has 4 O (3 at 1.75 and 1 at 1.80 Å) [GeO₄, with angles of 101 and 117°]. O1 has 2 Ge at 1.80 Å (180° apart) and 3 Ce at 2.99 Å. O2 has 2 Ga at 1.88 Å (127° apart) and 2 Ce at 2.68 Å. O3 has 1 Ge at 1.75 Å and 2 Ce at 2.33 and 2.47 Å. S has 2 Ga at 2.27 Å (109° apart) and 2 Ce at 3.14 and 3.17 Å. The shortest Ga–Ga distance is 3.36 Å, Ce–Ge 3.49 Å, Ge–Ge 3.59 Å, Ce–Ga 3.61 Å and Ce–Ce 3.72 Å.", "Formation energy: −2.201 eV per atom, from fcc Ce (space group Fm-3m), α-Ga (space group Cmce), Ge (space group Fd-3m), O₂ molecules and orthorhombic S₈ (space group Fddd).", "Magnetism: undecided, since a doubled cell would be over our limit of 80 atoms, and so no order that alternates from cell to cell was tried. The results here are for the lowest order that was found without doubling the cell, which is ferromagnetic, with a net moment of 3.00 μB per formula unit (μ₀M = 0.107 T). There too, the lowest states are too close to rank with confidence. The moments within atomic spheres, whose radii are about 0.4 of each atom's shortest bond and so grow with it, are Ce 0.92 μB.", "This is the lowest state found from five collinear starts. On the structure relaxed from parallel spins, rougher runs with fewer k-points give the states these energies in meV per Ce, by the share of Ce–Ce pairs that are opposed: parallel, 0; none at 3.72 Å and 2/3 at 5.17 Å, +2.2; 2/3 at 3.72 Å and 2/3 at 5.17 Å, +24; all at 3.72 Å and none at 5.17 Å, +33. With the full k-points, and relaxed only where that promised a gain, the best other state lies 2.2 meV per Ce higher. The list leaves out the state without moments, which lies at +242.", "Band gap (optB86b-vdW): none, or under 0.05 eV. Its Fermi level lies about 0.2 eV above a gap of about 2.8 eV, with 6 electrons between them for every 42 atoms. The density of states at the Fermi level, averaged over about 0.1 eV, is 1.19 per eV per atom. Its spin polarisation is 100%, in favour of the majority spin. It is a half-metal: the minority spin has a gap of 3.09 eV, with the Fermi level 3.00 eV above the gap's lower edge."]}, "run_times": {"this_calculation": ["The learned potential PET-MAD, first guess at the structure, which DFT may not use (42 atoms): 15 s on 4 vCPUs (AMD EPYC).", "VASP, optB86b-vdW single point, 9 runs (42 atoms): from 5.6 min (36 k-points, light settings) to 3.4 h (36 k-points, spin-polarised, light settings) on 32 vCPUs, summing to 12 h.", "The learned potential PET-OMat, finite-difference Hessian to precondition DFT's relaxation (42 atoms): 11 s on 4 vCPUs (AMD EPYC).", "VASP, optB86b-vdW relaxation (42 atoms, 36 k-points, spin-polarised, 4 steps): 60 min on 32 vCPUs (AMD EPYC).", "VASP, optB86b-vdW single point with band energies (42 atoms, 96 k-points, bands at 56 k-points, spin-polarised): 54 min on 32 vCPUs (Intel Xeon).", "Together these used 461 vCPU-hours."]}}